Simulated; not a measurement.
{"formula": "SbAsO3", "space_group": "P2_1/c", "property": "point defect", "of": {"defect": "O vacancy", "site": ["O", "4e", 0.1369, 0.2102, 0.5687]}, "method": {"name": "DD-RSH-CAM supercell at one k-point, with the atoms held where r²SCAN+rVV10 left them after a search in PBEsol, and corrected for its size", "program": "VASP 6.6.1, with our DFT code for the band gap and the permittivities, and pydefect 0.10.1 for the correction", "known_error": "Seven anion vacancies' levels were 0.2 eV from measured ones on average."}, "notes": ["Charges from +2 to −4 were calculated, in a supercell of 80 atoms whose images lie 10.2 Å apart. There, at one mean-value k-point, away from Γ, VASP relaxed 22 defect structures with PBEsol, and then, with r²SCAN+rVV10, the best at each charge that the defect held. A relaxation stops, often at its first step in the second functional, once it is predicted to gain under 4 meV more in the first or 8 meV in the second, and that gain is counted. One that runs out of steps may have up to 50 meV left. The size correction (after Kumagai and Oba) uses a static permittivity of 7.3 to 11.3 by axis. Of three sites it is on the one that is lowest at a charge of +2, by 0.12 and 0.56 eV in PBEsol. Its other charges were started only there, and on another site its levels may differ.", "VASP then ran DD-RSH-CAM on seven of the defect's structures and on the perfect cell, with the atoms held. Those are the states that were stable in r²SCAN or might become so, and the hybrid hasn't tested any other charge. The valence-band top is the perfect cell's highest level, moved by r²SCAN's step from its k-point to the true top, and the gap of 5.4 eV is DD-RSH-CAM's by our DFT code. These values leave out spin–orbit coupling, which narrows the ground state's gap by 0.03 eV. DD-RSH-CAM's share of exact exchange falls from 100% at short range to 23% at long range, which is the inverse of the crystal's electronic permittivity, and is half way between at 0.4 Å.", "In our tests on nine oxides of Zn, Cd or main-group metals, DD-RSH-CAM's gap was always wider than the measured one, by 0.7 eV on average. So this gap may be too wide, and levels may lie nearer one edge or both than is given.", "The remaining notes are on the crystal's structure and ground state.", "The gap in r²SCAN+rVV10 is typically 20 to 30% too narrow, by our tests."], "caution": "Some of these results are doubtful; see the notes after them.", "values": {"host_band_gap_eV": 5.39, "stable_charges": [2, 0, -2], "further_charges_may_be_stable": true, "transition_levels": [{"charges": "+2/0", "above_valence_band_eV": 2.21, "below_conduction_band_eV": 3.18}, {"charges": "0/-2", "above_valence_band_eV": 4.44, "below_conduction_band_eV": 0.94}]}, "structure": {"cell": {"a": 4.553, "b": 13, "c": 6.735, "beta": 127.26}, "sites": [["Sb", "4e", 0.1846, 0.1444, 0.1772], ["As", "4e", 0.2801, 0.094, 0.7442], ["O", "4e", 0.0162, 0.5935, 0.6658], ["O", "4e", 0.1369, 0.2102, 0.5687], ["O", "4e", 0.3452, 0.6396, 0.4526]], "relaxed_in": "r²SCAN+rVV10", "starting_structure": "a measured one from the Crystallography Open Database"}, "ground_state": {"method": "r²SCAN+rVV10", "program": "our DFT code", "energy_above_hull_meV_per_atom": 0, "magnetic_order": "none"}, "notes_on_the_results": {"notes": ["The study in r²SCAN has these doubts. A charge more negative than −2 would be unusual for this defect, and isn't counted. Whether a charge more negative than −2 is stable isn't known, since that turns on an energy that this method can't give. The hybrid ran only on its structures, so a level beside a charge of −3 isn't settled here either.", "As the Fermi level rises through the gap, the defect's charge seems to go from +2 to 0, then −2, then −3, then −4. (+2/0) lies 2.21 eV above the valence-band top and 3.18 eV below the conduction-band bottom. It takes more than one electron at once (negative U), and there the charge +1 lies 0.34 eV higher. (0/−2) lies 4.44 eV above the valence-band top and 0.94 eV below the conduction-band bottom. It takes more than one electron at once (negative U), and there the charge −1 lies 0.43 eV higher. (−2/−3) isn't settled, and came out 5.14 eV above the valence-band top and 0.24 eV below the conduction-band bottom. (−3/−4) isn't settled, and came out 5.17 eV above the valence-band top and 0.21 eV below the conduction-band bottom.", "Counting from the valence-band top, the study from r²SCAN+rVV10's energies, in HSE06's gap of 4.5 eV, has (+2/0) at 1.58 eV; (0/−2) at 3.67 eV; (−2/−3) at 4.24 eV; (−3/−4) at 4.27 eV. That puts (+2/0) 2.92 eV, (0/−2) 0.82 eV, (−2/−3) 0.26 eV and (−3/−4) 0.23 eV below HSE06's conduction-band bottom. Not all of that study's levels are settled.", "At a charge of +2, its nearest As (at first 1.78 Å away) moves about 0.55 Å outwards, and its nearest Sb (at first 1.99 Å away) moves about 0.7 Å outwards. At a charge of 0, its nearest As (at first 1.78 Å away) moves about 0.4 Å inwards, and its nearest Sb (at first 1.99 Å away) moves about 0.1 Å inwards. At a charge of −2, one As atom nearby moves 1.1 Å towards the site, and then has 1 O at 1.93 Å. At a charge of −3, with one unpaired electron and 64% of the atoms' spin on one As, one As atom nearby moves 1.4 Å, into the empty site, and then has 2 Sb at 2.53 to 2.85 Å and 3 O at 2.76 to 2.99 Å. At a charge of −4, one As atom nearby moves 1.5 Å, into the empty site, and then has 2 Sb at 2.46 to 2.68 Å and 2 O at 2.85 to 3.00 Å.", "At a charge of −4, DD-RSH-CAM leaves a force of 1.4 eV/Å, net of any in the perfect cell, on an atom, so that state might gain up to some tenths of an eV by relaxing.", "That near the conduction-band bottom, and at so high a charge, (−2/−3) and (−3/−4) may not lie in the gap at all, given the error of the correction for the cell's size. At a charge of −3 or −4 the defect has more electrons than its kind usually holds. The extra electrons may be trapped on the host's atoms beside it, and no run shows whether they would be lower if trapped far away.", "At a charge of −3 and −4 it has in effect become As on O's site beside a vacancy of As. No barrier to that change was calculated, so a plain vacancy may persist, with other levels. Only the nearest neighbours are listed, so longer bonds may be left out."]}, "run_times": {"this_property": ["Our DFT code, r²SCAN DFPT permittivity and Born charges with their ground state (20 atoms, 30 k-points, further k-points of its own for the field's response): 19 s on 16 vCPUs (AMD EPYC).", "Our DFT code, RPA@r²SCAN dielectric matrix at one q-point with its ground state (20 atoms, 4 k-points, 1,324 empty bands, 150 eV screening cutoff): 49 s on 16 vCPUs (AMD EPYC).", "Our DFT code, DD-RSH-CAM single point (20 atoms, 16 k-points): 73 s on 16 vCPUs (AMD EPYC).", "Our DFT code, DD-RSH-CAM's screened stand-in single point with band energies (20 atoms, 16 k-points, bands at 3 k-points): 1.9 min on 16 vCPUs (AMD EPYC).", "Our DFT code, r²SCAN single point (20 atoms, 30 k-points): 13 s on 4 vCPUs (AMD EPYC).", "Our DFT code, r²SCAN single point (20 atoms, 112 k-points): 9 s on 16 vCPUs (AMD EPYC).", "Our DFT code, r²SCAN single point with band energies, 2 runs (20 atoms, 30 k-points): 9 s (bands at 48 k-points) and 10 s (bands at 83 k-points) on 16 vCPUs (AMD EPYC).", "Our DFT code, r²SCAN single point with band energies, 2 runs (20 atoms): 17 s (30 k-points, bands at 20 k-points) and 18 s (72 k-points, bands at 4 k-points) on 4 vCPUs (AMD EPYC).", "Our DFT code, HSE06 single point with band energies (20 atoms, 16 k-points, bands at 3 k-points): 73 s on 16 vCPUs (AMD EPYC).", "Our DFT code, r²SCAN DFPT Γ-point phonons, permittivity and Born charges with their ground state (20 atoms, 30 k-points, further k-points of its own for the field's response): 62 s on 16 vCPUs (AMD EPYC).", "pydefect, finite-size charge corrections, 30 runs: 2 to 3 s each on 4 vCPUs, summing to 77 s.", "Its runs, timed or not, include those on the perfect crystal, and the semilocal search for the defect's structures."]}}